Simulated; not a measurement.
{"material": "amorphous B₅₄H₄₆ at 1.665 g/cm³", "family": "covalent amorphous films", "design": {"base": "B", "second": "H", "second_percent": 46, "third": null, "third_percent": 0, "fourth": null, "fourth_percent": 0, "packing": 92}, "method": "VASP, version 6.6.1. Learned potentials (NEP89, and with Si also a NEP fitted to PBEsol) cool six melts of 100 to 155 atoms at the design's density, with springs that keep H₂, N₂ and O₂ from forming, and with Si also keep O from bonding to C or H. Each melt is cooled at four rates, and PET-MAD anneals the lowest in energy of those with no crystallites or stacked layers, so a design can end amorphous only because it was cooled faster. r²SCAN+rVV10 (PAW, one k-point) relaxes each glass's atoms at 0 K, and gives its stresses under strains of 1.5%, in which the potential proposes how the ions follow. Directions in which it slides are pinned, which can raise a modulus and lower κ, and a cell over 1.6 times as stiff as the median is left out. On four cells, r²SCAN gives the spectrum of independent electrons, whose empty bands are raised by HSE06's shift, and a finite field gives ε∞ and the Born charges, for κ. Where those miss their sum rule by over 0.015 e an atom the field is run again, and one that stays over 0.1 is left out. The index is from that ε∞, with the spectrum's dispersion. A cell has no ε∞ where its r²SCAN gap at the field's one k-point is under 0.25 eV, or where ε∞ differs by over 1.4 times between axes, is over 20, or lies far above its own spectrum's sum. Each cell's numbers of atoms are rounded so that it has an even number of electrons. The random starts are fixed, so a design always gives the same cells, and designs a point or two apart often share some.", "check_against_measurements": {"summary": "Against measurements on deposited films, at their measured densities, this method's mean error, and its root-mean-square error in a change, were: Young's modulus 15% high and 31% (9 cases, and 4 with no value); index 31% high and 76% (10 cases, and 7 with no value); dielectric constant κ 4% low and 23% (13 cases, and 1 with no value). Over amorphous materials of all sorts, they were 1% high and 2% for 50 bond lengths, and 1% high and 13% for 53 coordination numbers. The index did no better than predicting no change. No formation energy or thermal conductivity was compared.", "properties": {"Young's modulus": {"bar": "missed, with an error in a change of 31%, against a bar of 22% and 143% for predicting no change", "least_change_taken_as_resolved": "37%"}, "dielectric constant κ": {"bar": "missed, with an error in a change of 23%, against a bar of 15% and 40% for predicting no change", "least_change_taken_as_resolved": "27%"}, "mean bond length": {"bar": "missed, with an error in a change of 2.7% among films, against a bar of 2% and 22% for predicting no change", "least_change_taken_as_resolved": "4%"}, "mean coordination number": {"bar": "missed, with an error in a change of 13% (15% among films), against a bar of 10% and 69% for predicting no change", "least_change_taken_as_resolved": "17%"}}, "failed": {"refractive index": "an error in a change of 76%, against a bar of 3.5% and 18% for predicting no change"}}, "no_result": "Too few cells gave a relaxed glass. At this density 6 of the 6 melts ended with a large hole, or with no network that runs through the cell in all three directions, and are left out.", "run_times": ["melt and quenches on learned NEPs in LAMMPS, and an anneal on PET-MAD-S 1.6, 6 runs (148 atoms): 8,279 to 9,482 s each on 4 vCPUs (AMD EPYC)."]}